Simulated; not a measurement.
{"formula": "Cs2LiVO4", "space_group": "Cmc2_1", "property": "phonon spectrum", "method": {"name": "harmonic phonons by finite displacements in r²SCAN", "program": "The DFT code for the forces and phonopy 4.13 for the interpolation, with our own scripts for the force constants and sums", "known_error": "In our tests of r²SCAN on insulators without moments, the highest optical frequency at Γ, without any longitudinal shift, was typically 1.3% from the measured one (91 crystals) and the entropy at 298 K 1.2% (62), with nine in ten within about 6 and 4%, but one soft polar mode was 30% too low."}, "notes": ["The force constants are from frozen waves at 6 distinct wavevectors, on a superlattice that is at least 12 Å across.", "The LO–TO splitting is from Born charges and ε∞ found by perturbation theory with r²SCAN.", "The optical frequencies at Γ are without the shift of the longitudinal modes.", "The sums over the modes are given whether or not the crystal survives to each temperature, and leave out anharmonicity and thermal expansion.", "An instability between the calculated wavevectors could be missed, as could a weak one to a uniform strain.", "The Debye temperature is that of a Debye spectrum with the same mean frequency, and can lie far from the usual one, which rests on the sound waves.", "The dispersion's lines are in the reciprocal axes of the conventional cell, and run from Γ up to the wave that doubles the primitive cell. A point with * is interpolated, which is least sure for the lowest branches, and can make a real mode imaginary. At ζ = 0 the longitudinal modes have their shift for that direction.", "Wavevectors q are in the reciprocal axes of the conventional cell. After ≡ comes the shortest equivalent one.", "The remaining notes are on the crystal's structure and ground state.", "In a chromate or an alkali metal's vanadate, the gap in r²SCAN can be too wide, as four were by 15 to 23% in our tests."], "structure": {"cell": {"a": 6.029, "b": 12.244, "c": 8.2}, "sites": [["Cs", "4a", 0, 0.0704, 0], ["Cs", "4a", 0, 0.3935, 0.1363], ["Li", "4a", 0, 0.2044, 0.4144], ["V", "4a", 0, 0.2999, 0.6961], ["O", "4a", 0, 0.1629, 0.6508], ["O", "4a", 0, 0.3612, 0.5084], ["O", "8b", 0.2344, 0.3356, 0.8021]], "relaxed_in": "r²SCAN", "starting_structure": "a measured one from the Crystallography Open Database"}, "values": {"has_imaginary_modes": false, "highest_frequency_cm-1": 887, "optical_frequencies_at_gamma_cm-1": [44, 45, 57, 60, 68, 71, 74, 75, 77, 85, 94, 96, 97, 111, 118, 132, 134, 161, 164, 165, 187, 312, 318, 322, 325, 341, 341, 357, 361, 367, 377, 405, 405, 466, 480, 500, 502, 802, 810, 813, 814, 821, 844, 847, 873], "highest_longitudinal_frequency_at_gamma_cm-1": 887, "frequencies_at_zone_boundary_cm-1": {"q = (1, 0, 0) ≡ (0, 1, 0)": [18, 40, 46, 48, 54, 60, 62, 63, 72, 72, 74, 77, 94, 98, 102, 103, 113, 118, 130, 134, 160, 164, 167, 179, 312, 317, 322, 324, 340, 344, 344, 371, 372, 377, 409, 409, 466, 480, 500, 503, 805, 814, 820, 821, 839, 848, 852, 883], "q = (0, 0, 1/2)": [27, 27, 29, 29, 56, 56, 65, 65, 72, 72, 72, 72, 89, 89, 97, 97, 117, 117, 146, 146, 157, 157, 187, 187, 312, 312, 323, 323, 342, 342, 360, 360, 367, 367, 414, 414, 474, 474, 515, 515, 805, 805, 817, 817, 848, 848, 876, 876], "q = (1/2, 1/2, 0)": [46, 48, 49, 50, 52, 56, 57, 61, 68, 72, 81, 83, 88, 90, 111, 112, 139, 144, 151, 152, 171, 173, 186, 188, 308, 308, 315, 318, 344, 346, 348, 353, 381, 385, 395, 401, 476, 484, 500, 500, 803, 808, 814, 818, 850, 851, 867, 883], "q = (1, 0, 1/2) ≡ (0, 1, 1/2)": [48, 48, 51, 51, 59, 59, 60, 60, 66, 66, 74, 74, 84, 84, 100, 100, 117, 117, 142, 142, 155, 155, 183, 183, 312, 312, 323, 323, 341, 341, 359, 359, 368, 368, 411, 411, 474, 474, 504, 504, 817, 817, 821, 821, 845, 845, 864, 864], "q = (1/2, 1/2, 1/2)": [49, 49, 52, 52, 57, 57, 61, 61, 69, 69, 86, 86, 98, 98, 106, 106, 129, 129, 160, 160, 174, 174, 184, 184, 313, 313, 316, 316, 342, 342, 357, 357, 370, 370, 398, 398, 483, 483, 500, 500, 803, 803, 820, 820, 852, 852, 873, 873]}, "dispersion_cm-1": {"(ζ, 0, 0)": {"ζ = 0": [0, 0, 0, 44, 45, 57, 60, 68, 71, 74, 75, 77, 85, 94, 97, 111, 114, 125, 132, 145, 161, 164, 165, 187, 312, 318, 323, 325, 341, 341, 357, 361, 367, 381, 405, 405, 480, 493, 500, 502, 802, 810, 814, 821, 844, 847, 873, 885], "ζ = 1/2*": [41, 43, 49, 52, 54, 58, 59, 63, 68, 74, 82, 83, 87, 88, 110, 113, 138, 144, 150, 153, 172, 173, 182, 190, 307, 309, 316, 317, 342, 346, 351, 352, 378, 388, 397, 400, 476, 485, 499, 503, 802, 807, 817, 817, 850, 851, 864, 885], "ζ = 1": [18, 40, 46, 48, 54, 60, 62, 63, 72, 72, 74, 77, 94, 98, 102, 103, 113, 118, 130, 134, 160, 164, 167, 179, 312, 317, 322, 324, 340, 344, 344, 371, 372, 377, 409, 409, 466, 480, 500, 503, 805, 814, 820, 821, 839, 848, 852, 883]}, "(0, ζ, 0)": {"ζ = 0": [0, 0, 0, 44, 45, 57, 60, 68, 71, 74, 75, 77, 94, 96, 97, 111, 118, 127, 132, 134, 162, 164, 165, 189, 312, 317, 325, 325, 341, 341, 357, 361, 372, 377, 405, 405, 466, 480, 502, 504, 802, 813, 814, 821, 844, 847, 855, 887], "ζ = 1/2*": [13, 22, 41, 51, 52, 55, 60, 61, 69, 72, 76, 76, 94, 98, 99, 111, 118, 118, 131, 134, 161, 164, 166, 184, 312, 317, 323, 325, 340, 342, 351, 366, 372, 377, 406, 408, 466, 480, 501, 503, 804, 814, 817, 820, 842, 848, 854, 885], "ζ = 1": [18, 40, 46, 48, 54, 60, 62, 63, 72, 72, 74, 77, 94, 98, 102, 103, 113, 118, 130, 134, 160, 164, 167, 179, 312, 317, 322, 324, 340, 344, 344, 371, 372, 377, 409, 409, 466, 480, 500, 503, 805, 814, 820, 821, 839, 848, 852, 883]}, "(0, 0, ζ)": {"ζ = 0": [0, 0, 0, 44, 46, 57, 60, 68, 71, 74, 75, 77, 85, 94, 96, 110, 118, 132, 132, 134, 161, 164, 165, 187, 312, 317, 323, 326, 341, 342, 357, 361, 367, 377, 405, 420, 466, 480, 500, 529, 802, 810, 813, 821, 844, 846, 873, 880], "ζ = 1/4*": [13, 13, 37, 39, 43, 56, 59, 69, 71, 73, 74, 76, 85, 95, 97, 99, 115, 126, 138, 143, 155, 164, 173, 190, 311, 316, 322, 325, 341, 347, 349, 363, 369, 372, 408, 419, 468, 478, 504, 525, 803, 808, 814, 820, 846, 847, 874, 879], "ζ = 1/2": [27, 27, 29, 29, 56, 56, 65, 65, 72, 72, 72, 72, 89, 89, 97, 97, 117, 117, 146, 146, 157, 157, 187, 187, 312, 312, 323, 323, 342, 342, 360, 360, 367, 367, 414, 414, 474, 474, 515, 515, 805, 805, 817, 817, 848, 848, 876, 876]}}, "density_of_states": {"bin_width_cm-1": 50, "percent_of_modes": [6, 23, 11, 10, 0, 0, 13, 9, 3, 5, 4, 0, 0, 0, 0, 0, 11, 6]}, "mean_frequency_cm-1": 317, "mean_frequency_by_element_cm-1": {"Cs": 65, "Li": 419, "V": 417, "O": 393}, "debye_temperature_of_the_mean_frequency_K": 608, "widest_gap_cm-1": 273, "branch_groups": [{"branches": 24, "range_cm-1": [0, 191], "kinetic_energy_percent": {"Cs": 50, "O": 38, "V": 11}}, {"branches": 4, "range_cm-1": [307, 330], "kinetic_energy_percent": {"O": 69, "Li": 27}}, {"branches": 8, "range_cm-1": [337, 420], "kinetic_energy_percent": {"O": 72, "Li": 16, "V": 12}}, {"branches": 4, "range_cm-1": [466, 529], "kinetic_energy_percent": {"Li": 82, "O": 14}}, {"branches": 8, "range_cm-1": [802, 887], "kinetic_energy_percent": {"O": 74, "V": 26}}], "zero_point_energy_meV_per_atom": 59.0, "vibrational_free_energy_meV_per_atom": {"50 K": 58, "100 K": 54, "200 K": 37, "298 K": 12, "600 K": -102, "1000 K": -309}, "vibrational_entropy_J_per_K_mol_atoms": {"50 K": 4.7, "100 K": 11.1, "200 K": 20.9, "298 K": 28.2, "600 K": 43.4, "1000 K": 55.5}, "isochoric_heat_capacity_J_per_K_mol_atoms": {"50 K": 7.1, "100 K": 11.6, "200 K": 16.8, "298 K": 19.7, "600 K": 23.1, "1000 K": 24.2}, "isochoric_specific_heat_at_298_K_J_per_g_K": 0.406, "mean_on_site_force_constant_N_per_m": {"Cs": 38, "Li": 77, "V": 822, "O": 217}, "rms_displacement_along_one_axis_at_298_K_Å": {"Cs": 0.14, "Li": 0.133, "V": 0.109, "O": 0.142}, "rms_displacement_along_one_axis_at_0_K_Å": {"Cs": 0.047, "Li": 0.083, "V": 0.043, "O": 0.07}, "rms_displacement_by_axis_at_298_K_Å": {"Cs": {"a": 0.129, "b": 0.147, "c": 0.144}, "Li": {"a": 0.122, "b": 0.146, "c": 0.129}, "V": {"a": 0.094, "b": 0.122, "c": 0.109}, "O": {"a": 0.13, "b": 0.158, "c": 0.137}}}, "ground_state": {"method": "r²SCAN", "program": "dft", "energy_above_hull_meV_per_atom": 0, "magnetic_order": "none"}, "notes_on_the_results": {"notes": ["The zone's boundary is listed only where a wave doubles the cell. The softest mode there has 70% of its kinetic energy on Cs, 16% on O and 13% on V, and moves the atoms mostly along c."]}, "run_times": {"this_property": ["r²SCAN single point, 31 runs (16 atoms, 48 k-points): 17 to 24 s each on 4 vCPUs (AMD EPYC), summing to 11 min.", "r²SCAN single point, 94 runs (32 atoms, 24 k-points): 9 to 34 s each on 16 vCPUs, summing to 22 min.", "r²SCAN DFPT permittivity and Born charges with their ground state (16 atoms, 45 k-points, further k-points of its own for the field's response): 13 s on 16 vCPUs (AMD EPYC).", "phonopy, phonon spectrum and thermal properties from given force constants (16 atoms): 3 s on 4 vCPUs (AMD EPYC).", "phonopy, phonon density of states from given force constants (16 atoms): 2 s on 4 vCPUs (AMD EPYC).", "phonopy, phonon dispersion from given force constants (16 atoms): 1 s on 4 vCPUs (AMD EPYC).", "Together these used 6.7 vCPU-hours."]}}